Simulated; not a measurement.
{"material": "amorphous Zn₅₅Sn₄₅ oxide", "family": "amorphous oxide semiconductors", "design": {"base": "Sn", "second": "Zn", "second_percent": 55, "third": null, "third_percent": 0, "fourth": null, "fourth_percent": 0}, "nominal_atomic_percent": {"O": 59.18, "Sn": 18.37, "Zn": 22.45}, "method": "One cell of this glass, which learned potentials quenched from the melt and DFT then relaxed. One cell's values scatter about the glass's. Springs kept the hot anions from pairing. So fast a quench leaves more disorder than a real glass has, and the composition may really crystallise or unmix. VASP then calculated the cells in r²SCAN+rVV10 at one k-point, without spin. A cell counts as relaxed if no force is over 0.15 eV/Å. A learned potential proposes how the ions follow a strain or a field, and directions in which it slides are pinned. That can leave one cell's modulus a fifth too high. The moduli are Voigt's averages, an upper bound. Neighbours are counted within 1.32 times the cation's usual distance to its three nearest anions, and their means are over the cations. The mean bond length averages each kind of bond's median. The formation energy is from the elements' crystals and molecules, whose runs had their own cutoff and k-meshes, with no correction. The electrons' responses are plain r²SCAN's. ε∞ is from our DFT code, by perturbation theory on a 3×3×3 mesh, with the cells as VASP had relaxed them. The ions' part of κ is VASP's, with Born charges from a finite field at one k-point. The spectrum is VASP's, of independent electrons on a 3×3×3 mesh, with the empty bands raised by HSE06's shift. Tauc's line is fitted where α is 30,000 to 200,000 per cm, and no gap is given where it ends well below the cells' lowest transitions. The index is at 633 nm, from our DFT code's ε∞, with that spectrum's dispersion.", "check_against_measurements": {"summary": "Against measurements on dense films and bulk glasses of oxides and oxynitrides, this method's mean error, and its root-mean-square error in a change, were: density 1% low and 5% (45 cases); Young's modulus 18% low and 21% (29 cases); index 1% high and 3% (34 cases); dielectric constant κ 3% low and 37% (76 cases); Tauc gap 13% low and 23% (31 cases, and 1 with no value). Over amorphous materials of all sorts, they were 1% high and 2% for 50 bond lengths, and 1% high and 13% for 53 coordination numbers. No formation energy or thermal conductivity was compared. Those cases had ε∞ from VASP's finite field at one k-point, so the index and κ with our DFT code's ε∞ haven't been compared with measurements.", "properties": {"density": {"bar": "met", "least_change_taken_as_resolved": "12%"}, "Young's modulus": {"bar": "missed, with an error in a change of 21% (23% among films), against a bar of 11% and 64% for predicting no change", "least_change_taken_as_resolved": "26%"}, "refractive index": {"bar": "missed, with an error in a change of 4.1% among films, against a bar of 3.5% and 19% for predicting no change", "least_change_taken_as_resolved": "7%"}, "dielectric constant κ": {"bar": "missed, with an error in a change of 37% (45% among films), against a bar of 15% and 90% for predicting no change", "least_change_taken_as_resolved": "57%"}, "mean bond length": {"bar": "missed, with an error in a change of 2.7% among films, against a bar of 2% and 22% for predicting no change", "least_change_taken_as_resolved": "4%"}, "mean coordination number": {"bar": "missed, with an error in a change of 13% (15% among films), against a bar of 10% and 69% for predicting no change", "least_change_taken_as_resolved": "17%"}}}, "atoms_in_the_cell": {"O": 58, "Sn": 18, "Zn": 22}, "density_g_per_cm3": 6.338, "youngs_modulus_gpa": 114.718, "mean_coordination": 5.125, "mean_bond_length_angstrom": 2.043, "formation_energy_ev_per_atom": -1.68, "static_dielectric_constant": 15.212, "refractive_index": 2.18, "bulk_modulus_gpa": 119.041, "shear_modulus_gpa": 42.825, "electronic_dielectric_constant": 4.444, "hse06_gap_between_levels_at_gamma_ev": 1.933, "failures": [], "structure_from_the_learned_potential": {"cubic_cell_side_angstrom": 10.583, "positions_angstrom": {"O": [[7.733, 6.137, 5.353], [6.456, 0.397, 3.674], [8.076, 1.582, 0.779], [7.397, 7.94, 3.413], [3.682, 9.433, 6.617], [7.722, 2.294, 8.684], [1.966, 9.195, 3.154], [6.026, 4.32, 0.173], [9.393, 10.152, 2.91], [8.778, 2.423, 2.875], [5.035, 7.263, 1.151], [8.606, 3.051, 5.43], [3.796, 0.973, 4.193], [4.229, 3.294, 8.172], [7.165, 9.678, 0.678], [0.314, 1.977, 0.322], [8.165, 7.118, 10.471], [4.174, 9.136, 9.632], [3.337, 1.745, 1.18], [1.154, 8.936, 8.483], [5.865, 2.872, 2.501], [0.19, 2.188, 8.157], [0.841, 0.359, 5.65], [10.367, 5.452, 4.634], [6.043, 7.208, 8.707], [1.632, 7.0, 6.29], [10.039, 8.193, 5.077], [6.607, 9.734, 8.642], [3.339, 4.48, 1.833], [0.242, 6.648, 10.037], [9.266, 5.039, 7.917], [8.517, 5.072, 2.591], [2.406, 0.865, 9.109], [1.83, 4.575, 7.371], [0.934, 2.002, 2.901], [10.172, 7.195, 2.29], [9.098, 10.42, 8.775], [2.984, 3.698, 4.577], [4.555, 8.434, 4.13], [8.841, 4.173, 0.123], [2.356, 6.349, 3.947], [4.651, 6.372, 6.089], [2.772, 1.736, 6.62], [6.487, 4.756, 7.82], [1.959, 3.851, 9.949], [0.631, 3.142, 5.242], [0.528, 4.521, 1.94], [5.728, 3.291, 5.114], [8.947, 7.952, 7.791], [5.979, 0.94, 6.426], [3.432, 6.199, 9.325], [10.48, 9.909, 0.434], [6.424, 8.731, 6.086], [5.563, 1.418, 9.957], [5.512, 5.821, 3.341], [4.514, 10.066, 1.551], [2.306, 7.582, 1.082], [8.632, 0.383, 5.859]], "Sn": [[7.457, 0.563, 9.79], [2.048, 1.71, 4.678], [9.563, 5.89, 0.839], [9.993, 3.735, 3.68], [9.862, 1.009, 1.678], [4.659, 4.131, 3.556], [3.716, 8.419, 2.316], [1.683, 5.088, 5.459], [2.196, 2.786, 8.256], [1.834, 3.039, 1.195], [3.897, 0.387, 10.4], [8.98, 6.839, 3.938], [7.931, 9.567, 7.141], [6.047, 7.105, 4.78], [6.012, 3.268, 9.047], [7.12, 1.75, 4.984], [7.474, 3.488, 1.476], [6.292, 8.104, 10.451]], "Zn": [[4.853, 1.132, 2.582], [0.688, 8.76, 1.726], [7.914, 6.285, 8.558], [2.544, 7.979, 9.635], [1.924, 5.926, 2.132], [10.013, 1.866, 6.419], [7.464, 9.694, 2.63], [3.365, 7.731, 5.793], [5.073, 8.791, 7.796], [9.404, 3.426, 8.95], [4.962, 10.213, 5.211], [1.526, 5.572, 9.058], [4.776, 5.8, 7.919], [4.618, 2.359, 6.424], [10.012, 10.092, 4.681], [0.123, 7.741, 7.121], [4.358, 5.508, 0.411], [9.842, 8.514, 9.627], [0.354, 0.524, 9.412], [1.25, 7.92, 4.378], [2.103, 10.314, 7.28], [7.999, 4.599, 6.493]]}}, "structure_relaxed_by_dft": {"cubic_cell_side_angstrom": 10.566, "positions_angstrom": {"O": [[7.717, 6.123, 5.353], [6.452, 0.392, 3.675], [8.055, 1.574, 0.783], [7.38, 7.921, 3.407], [3.681, 9.426, 6.608], [7.724, 2.293, 8.668], [1.964, 9.204, 3.158], [6.02, 4.322, 0.172], [9.378, 10.126, 2.901], [8.76, 2.409, 2.88], [5.021, 7.244, 1.157], [8.605, 3.053, 5.422], [3.798, 0.975, 4.186], [4.23, 3.308, 8.161], [7.159, 9.659, 0.67], [0.295, 1.991, 0.315], [8.137, 7.094, 10.462], [4.172, 9.122, 9.622], [3.316, 1.734, 1.175], [1.142, 8.922, 8.467], [5.846, 2.863, 2.482], [0.203, 2.183, 8.141], [0.846, 0.347, 5.645], [10.347, 5.448, 4.647], [6.019, 7.194, 8.688], [1.631, 6.996, 6.284], [10.009, 8.185, 5.084], [6.596, 9.722, 8.621], [3.328, 4.467, 1.826], [0.235, 6.64, 10.035], [9.288, 5.043, 7.908], [8.487, 5.058, 2.606], [2.405, 0.863, 9.096], [1.836, 4.571, 7.355], [0.935, 1.974, 2.89], [10.146, 7.188, 2.295], [9.091, 10.406, 8.752], [2.978, 3.697, 4.561], [4.547, 8.421, 4.129], [8.83, 4.162, 0.127], [2.352, 6.352, 3.932], [4.623, 6.331, 6.06], [2.773, 1.737, 6.604], [6.5, 4.756, 7.81], [1.95, 3.848, 9.935], [0.634, 3.134, 5.226], [0.516, 4.512, 1.955], [5.733, 3.289, 5.1], [8.917, 7.923, 7.789], [5.986, 0.949, 6.426], [3.412, 6.189, 9.308], [10.465, 9.899, 0.434], [6.414, 8.711, 6.07], [5.556, 1.418, 9.932], [5.51, 5.812, 3.323], [4.516, 10.045, 1.545], [2.293, 7.58, 1.081], [8.623, 0.387, 5.852]], "Sn": [[7.451, 0.56, 9.768], [2.047, 1.704, 4.665], [9.535, 5.884, 0.846], [9.966, 3.732, 3.688], [9.849, 1.006, 1.676], [4.655, 4.125, 3.548], [3.71, 8.404, 2.317], [1.69, 5.09, 5.448], [2.203, 2.784, 8.243], [1.821, 3.036, 1.197], [3.896, 0.39, 10.381], [8.964, 6.829, 3.943], [7.924, 9.542, 7.125], [6.033, 7.086, 4.774], [6.015, 3.266, 9.033], [7.121, 1.751, 4.972], [7.461, 3.482, 1.478], [6.272, 8.084, 10.437]], "Zn": [[4.846, 1.126, 2.571], [0.679, 8.752, 1.734], [7.895, 6.265, 8.544], [2.538, 7.975, 9.608], [1.918, 5.92, 2.117], [10.001, 1.855, 6.416], [7.446, 9.672, 2.62], [3.358, 7.733, 5.778], [5.062, 8.779, 7.783], [9.411, 3.42, 8.939], [4.97, 10.198, 5.198], [1.504, 5.564, 9.041], [4.751, 5.774, 7.897], [4.617, 2.361, 6.413], [9.996, 10.085, 4.67], [0.109, 7.72, 7.108], [4.342, 5.497, 0.402], [9.839, 8.495, 9.609], [0.358, 0.521, 9.393], [1.245, 7.926, 4.377], [2.098, 10.3, 7.262], [8.01, 4.593, 6.493]]}}, "run_times": ["r²SCAN response to a field in our DFT code, 4 runs (98 atoms): 26 to 29 s each on one H100."]}